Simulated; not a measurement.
{"formula": "YRhGe", "space_group": "Cmcm", "property": "relaxed structure and formation energy", "method": {"name": "r²SCAN", "program": "dft", "known_error": "On alloys and other crystals with few anions or none in our tests, it missed measured formation enthalpies by 0.05 eV per atom and volumes by 1.5% on average. Its competing phases and elements may have used any of our builds. Put on one zero, their energies agreed within 0.13 meV per atom in nine of ten, but about one magnetic run in fifty ended in another state."}, "notes": ["A learned potential took the relaxation's first steps, and DFT finished it. No distortion of lower symmetry was looked for, except any that an order of spins or orbitals brings, so the crystal may be unstable against one.", "The hull is built from a list of measured and predicted phases of these elements, in the same method. Most of those were relaxed by a learned potential and then loosely by DFT, which in a few left the potential's cell as it was.", "In our tests the cohesive energies of 22 transition metals missed by 0.4 eV per atom on average, and a compound carries its elements' errors in proportion.", "The states at the Fermi level are averaged over about 0.1 eV.", "The formation energy is relative to hcp Y (ferromagnetic in r²SCAN, unlike the real metal; the moments lower that metal by about 40 meV per Y atom), fcc Rh and diamond Ge."], "values": {"formation_energy_eV_per_atom": -1.019, "energy_above_hull_meV_per_atom": 32, "cohesive_energy_eV_per_atom": 5.5, "band_gap_eV": 0.0, "states_at_fermi_level_per_eV_per_atom": 0.36, "unenhanced_sommerfeld_coefficient_mJ_per_K2_per_mol_of_atoms": 0.86, "density_g_per_cm3": 7.82, "volume_Å3_per_atom": 18.72, "magnetic_order": "none", "dimensions_of_bonding": 3, "is_polar": false, "nearest_neighbours_Å": {"Rh–Ge": 2.57, "Y–Ge": 2.93}, "neighbours": {"Y": "5 Ge (2 at 2.93, 2 at 3.00 and 1 at 3.05 Å), 4 Rh at 3.03 Å and 6 Y (2 at 3.65 and 4 at 3.71 Å) [2 more Rh at 3.69 Å]", "Rh": "4 Ge at 2.57 Å, 2 Rh at 2.88 Å and 4 Y at 3.03 Å", "Ge": "4 Rh at 2.57 Å and 5 Y (2 at 2.93, 2 at 3.00 and 1 at 3.05 Å)"}, "shortest_distances_of_other_pairs_Å": {"Ge–Ge": 3.63}, "lowest_mixture_of_other_formulas": [{"formula": "Y3Rh2Ge3", "space_group": "Cmcm", "share_of_atoms": 0.381, "formation_energy_eV_per_atom": -1.033, "structure_is_by_analogy": true}, {"formula": "Y4Rh4Ge3", "space_group": "C2/c", "share_of_atoms": 0.349, "formation_energy_eV_per_atom": -1.022, "structure_is_by_analogy": true}, {"formula": "Y4Rh7Ge6", "space_group": "Im-3m", "share_of_atoms": 0.27, "formation_energy_eV_per_atom": -1.001, "structure_is_by_analogy": true}], "energy_above_that_mixture_meV_per_atom": 1}, "structure": {"cell": {"a": 3.65, "b": 10.681, "c": 5.762}, "sites": [["Y", "4c", 0, 0.3178, 0.25], ["Rh", "4a", 0, 0, 0], ["Ge", "4c", 0, 0.6032, 0.25]], "relaxed_in": "r²SCAN", "before_relaxation": {"source": "a calculated one from the Open Quantum Materials Database", "space_group": "Cmcm", "cell": {"a": 3.675, "b": 10.725, "c": 5.79}, "sites": [["Y", "4c", 0, 0.3167, 0.25], ["Rh", "4a", 0, 0, 0], ["Ge", "4c", 0, 0.6034, 0.25]]}}, "notes_on_the_results": {"notes": ["The crystal lies 32 meV per atom above another structure of this formula, one from the Materials Project in space group Pnma. That structure has a formation energy of −1.051 eV per atom and 18.7 Å³ per atom, and is listed with 12 atoms in its primitive cell. On its own mesh of k-points, that structure's gap is zero in r²SCAN. The Materials Project or the COD lists a sample in that space group.", "No lower state came from starting with parallel spins."]}, "run_times": {"relaxation_and_ground_state": ["The learned potential PET-MAD, first guess at the structure, which DFT may not use (6 atoms): 18 s on 4 vCPUs (AMD EPYC).", "r²SCAN single point, 5 runs (6 atoms): from 7 s (300 k-points, light settings) to 16 s (900 k-points) on 4 vCPUs (AMD EPYC), summing to 55 s.", "r²SCAN relaxation (6 atoms, 320 k-points, 6 steps): 19 s on 4 vCPUs (AMD EPYC).", "r²SCAN relaxation (6 atoms, 900 k-points, 5 steps): 13 s on 16 vCPUs (AMD EPYC).", "r²SCAN single point with band energies (6 atoms, 384 k-points, bands at 302 k-points): 8 s on 16 vCPUs (AMD EPYC).", "Together these used 12 vCPU-minutes."]}}